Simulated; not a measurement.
{"formula": "BaBr2F8", "space_group": "I-4", "property": "band gap", "method": {"name": "HSE06, without phonons or spin–orbit coupling, but for the values that name the coupling", "program": "dft", "known_error": "In our tests on ten ionic halides to which it gave 4 to 6 eV, HSE06 was 1.1 to 2.6 eV narrower than the measured band gap."}, "notes": ["HSE06's band edges were sought on its k-mesh, at points where the ground state's bands lie at or near their edges, and where its own levels pointed to a narrower gap. So a place that symmetry doesn't fix is usually taken from those bands, and is only rough.", "Coordinates of k are in the reciprocal axes of the conventional cell."], "values": {"band_gap_eV": 5.23, "gap_type": "indirect, but nearly direct", "valence_top_at": "Γ", "conduction_bottom_at": "near k = (0, 0, 0.75)", "least_direct_gap_eV": 5.24, "least_direct_gap_at": "near k = (0, 0, 0.83)", "band_gap_with_spin_orbit_eV": 5.19}, "structure": {"cell": {"a": 9.672, "c": 8.022}, "sites": [["Ba", "2a", 0, 0, 0], ["Ba", "2c", 0, 0.5, 0.25], ["Br", "8g", 0.1576, 0.2233, 0.6348], ["F", "8g", 0.0161, 0.8207, 0.7309], ["F", "8g", 0.0592, 0.775, 0.2519], ["F", "8g", 0.0848, 0.382, 0.5318], ["F", "8g", 0.1601, 0.2456, 0.0435]], "relaxed_in": "r²SCAN", "starting_structure": "a calculated one from the Materials Project"}, "ground_state": {"method": "r²SCAN", "program": "dft", "energy_above_hull_meV_per_atom": 0, "band_gap_eV": 3.9, "magnetic_order": "none"}, "notes_on_the_results": {"notes": ["The gap with spin–orbit coupling is HSE06's, less the 0.04 eV that the coupling takes from the gap in r²SCAN on this structure."]}, "run_times": {"this_property": ["HSE06 single point with band energies (22 atoms, 3×3×3 k-mesh, bands at 9 k-points): 55 s on 16 vCPUs (AMD EPYC).", "r²SCAN+SOC single point with band energies (22 atoms, 3×3×3 k-mesh, with a search for the band edges over many further k-points): 48 s on 16 vCPUs (AMD EPYC).", "Together these used 27 vCPU-minutes.", "Of these, the runs added for a study of the band edges with spin–orbit coupling (methods run: r²SCAN+SOC) used 13 vCPU-minutes.", "A calculation may also rest on runs that weren't added for it."]}}